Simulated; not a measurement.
{"formula": "KBe2(BO3)F2", "space_group": "R32", "property": "infrared spectrum", "method": {"name": "r²SCAN, from the harmonic vibrations at Γ and the Born charges", "program": "dft", "known_error": "In our tests of r²SCAN on 200 measured infrared and Raman lines of 41 crystals, half of the frequencies were within 1.6% and nine in ten within 7%, soft ones worst, but no intensity was compared with a measurement."}, "notes": ["By symmetry, the optical modes are 3A1, seen in Raman spectra alone; 5A2, seen in infrared spectra alone; and 8E, seen in both Raman and infrared spectra.", "Only a few kinds of bond are examined in naming a mode's motion, so it may also stretch others.", "The lines are at their harmonic, transverse frequencies. Stability away from Γ wasn't calculated. Intensities are areas, averaged over directions and for a mole of the formula as it's written. A relative one has the largest as 100, and is null where symmetry forbids the line. Brackets give the direction of the field that is absorbed. Only the main shares of the kinetic energy are given.", "The remaining notes are on the crystal's structure and ground state.", "The gap in r²SCAN is typically 20 to 30% too narrow, by our tests."], "caution": "Some of these results are doubtful; see the notes after them.", "values": {"infrared_active_lines": 13, "strongest_line_cm-1": 1312, "its_intensity_km_per_mol": 2027, "total_intensity_km_per_mol": 5530, "highest_polar_longitudinal_frequency_cm-1": 1412, "lines": [{"frequency_cm-1": 82, "symmetry": "E (⊥ c)", "relative_intensity": 0, "raman_active": true, "kinetic_energy": "O 44%, K 29%, F 17%"}, {"frequency_cm-1": 107, "symmetry": "A2 (∥ c)", "relative_intensity": 3, "raman_active": false, "kinetic_energy": "K 74%, O 15%"}, {"frequency_cm-1": 143, "symmetry": "E (⊥ c)", "relative_intensity": 4, "raman_active": true, "kinetic_energy": "K 44%, F 42%"}, {"frequency_cm-1": 216, "symmetry": "E (⊥ c)", "relative_intensity": 2, "raman_active": true, "kinetic_energy": "F 91%"}, {"frequency_cm-1": 347, "symmetry": "A1", "relative_intensity": null, "raman_active": true, "kinetic_energy": "F 79%, Be 21%"}, {"frequency_cm-1": 352, "symmetry": "E (⊥ c)", "relative_intensity": 5, "raman_active": true, "kinetic_energy": "O 69%, F 24%"}, {"frequency_cm-1": 405, "symmetry": "A2 (∥ c)", "relative_intensity": 0, "raman_active": false, "kinetic_energy": "O 42%, F 40%"}, {"frequency_cm-1": 597, "symmetry": "A2 (∥ c)", "relative_intensity": 0, "raman_active": false, "kinetic_energy": "O 69%, B 23%"}, {"frequency_cm-1": 659, "symmetry": "E (⊥ c)", "relative_intensity": 3, "raman_active": true, "kinetic_energy": "Be 70%, O 23%"}, {"frequency_cm-1": 730, "symmetry": "A2 (∥ c)", "relative_intensity": 0, "raman_active": false, "kinetic_energy": "B 50%, O 27%"}, {"frequency_cm-1": 751, "symmetry": "E (⊥ c)", "relative_intensity": 98, "raman_active": true, "kinetic_energy": "Be 82%, O 17%"}, {"frequency_cm-1": 800, "symmetry": "E (⊥ c)", "relative_intensity": 15, "raman_active": true, "kinetic_energy": "O 72%, Be 24%"}, {"frequency_cm-1": 867, "symmetry": "A2 (∥ c)", "relative_intensity": 41, "raman_active": false, "kinetic_energy": "Be 70%"}, {"frequency_cm-1": 896, "symmetry": "A1", "relative_intensity": null, "raman_active": true, "kinetic_energy": "Be 72%, F 21%"}, {"frequency_cm-1": 996, "symmetry": "A1", "relative_intensity": null, "raman_active": true, "kinetic_energy": "O 93%"}, {"frequency_cm-1": 1312, "symmetry": "E (⊥ c)", "relative_intensity": 100, "raman_active": true, "kinetic_energy": "B 74%, O 25%", "motion": "stretches B–O"}]}, "structure": {"cell": {"a": 4.425, "c": 18.535}, "sites": [["K", "3a", 0, 0, 0], ["Be", "6c", 0, 0, 0.1976], ["B", "3b", 0, 0, 0.5], ["O", "9e", 0.6906, 0, 0.5], ["F", "6c", 0, 0, 0.2797]], "relaxed_in": "r²SCAN", "starting_structure": "a measured one from the Crystallography Open Database"}, "ground_state": {"method": "r²SCAN", "program": "dft", "energy_above_hull_meV_per_atom": 0, "magnetic_order": "none"}, "notes_on_the_results": {"notes": ["The second strongest line, at 751 cm⁻¹, is 98% as strong as the strongest, so a small error could make them change places.", "The Born charges, as means over directions and each element's atoms, are 1.19 for K, 1.80 for Be, 2.02 for B, −1.59 for O and −1.03 for F. A line's dipole needn't follow from the mean Born charges, since their principal values run from 0.63 to 2.71 for B and from −2.33 to −0.77 for O."]}, "run_times": {"this_property": ["r²SCAN DFPT Γ-point phonons, permittivity and Born charges with their ground state (9 atoms, 108 k-points, further k-points of its own for the field's response): 17 s on 16 vCPUs (AMD EPYC)."]}}